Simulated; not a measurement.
{"series": "A free film of Hf0.5Zr0.5O2 with faces that come from the fluorite cube's {111}, 5 layers of cations thick, at its crystal's own lattice, with 1 × (O replaced by 2 Cl) on each face of the cell", "what_changes": "the phase and its face", "about": "These values are gathered from the members' own records, and the series may have further members that aren't given here. A pair of members is compared in the methods that have both. The methods disagree on it if two put it in opposite orders, each by more than any stated margin, and it's otherwise too close to tell if one is within that margin. Signs are counted likewise. A percentage is null where the mean size is within the margin. Agreement between methods doesn't show that they're right.", "quantities": [{"quantity": "the mean surface energy of its two faces, against free HCl and H2O at 0 K, in J/m²", "methods_and_checks": ["Single points, in VASP unless another code is named, on r²SCAN+rVV10 structures that the learned potential PET-MAD searched, at 0 K with static nuclei. One-shot HSE06 is HSE06's energy and levels on r²SCAN+rVV10's orbitals, without self-consistency. It hasn't been checked against measurements. A search with twice the effort, from another seed, found a lower form, by over 0.02 J/m², in 3 of 34 films with an ending or moved ions that keep their phase. The largest gain was 0.09 J/m², or 8% of their mean surface energy. The records give the forms so found, but a film with no such start may have missed as much."], "members": [{"member": "monoclinic (P2₁/c), (-111)", "r²SCAN+rVV10": 0.615, "r²SCAN": 0.482, "PBEsol": 0.432, "LDA": 0.513, "one-shot HSE06": 0.414}, {"member": "monoclinic (P2₁/c), (111)", "r²SCAN+rVV10": 1.062, "r²SCAN": 0.911, "PBEsol": 0.865, "LDA": 1.002, "one-shot HSE06": 0.841}, {"member": "polar orthorhombic (Pca2₁), (111)", "note": "A film that we count as having left this phase is 0.04 J/m² lower in r²SCAN+rVV10. Its faces have over 11 μC/cm² of uncancelled charge."}, {"member": "tetragonal (P4₂/nmc), (101)", "note": "The bare film that its change counts from is only metastable, 0.03 J/m² over one that has left the phase, in r²SCAN+rVV10.", "r²SCAN+rVV10": 0.699, "r²SCAN": 0.534, "PBEsol": 0.499, "LDA": 0.634, "one-shot HSE06": 0.453}], "agreement": {"margin": 0.02, "all methods": {"on_each_member's_sign": {"agree": 3, "disagree": 0}, "on_each_pair's_order": {"agree": 3, "disagree": 0}}, "r²SCAN against r²SCAN+rVV10": {"on_each_member's_sign": {"agree": 3, "disagree": 0}, "on_each_pair's_order": {"agree": 3, "disagree": 0}, "mean_difference": -0.15, "mean_absolute_difference_as_percent_of_the_mean_size": 18.9, "mean_absolute_difference_in_changes_between_members_as_percent_of_their_mean_size": 7.2}, "PBEsol against r²SCAN+rVV10": {"on_each_member's_sign": {"agree": 3, "disagree": 0}, "on_each_pair's_order": {"agree": 3, "disagree": 0}, "mean_difference": -0.193, "mean_absolute_difference_as_percent_of_the_mean_size": 24.4, "mean_absolute_difference_in_changes_between_members_as_percent_of_their_mean_size": 3.8}, "LDA against r²SCAN+rVV10": {"on_each_member's_sign": {"agree": 3, "disagree": 0}, "on_each_pair's_order": {"agree": 3, "disagree": 0}, "mean_difference": -0.0757, "mean_absolute_difference_as_percent_of_the_mean_size": 9.6, "mean_absolute_difference_in_changes_between_members_as_percent_of_their_mean_size": 9.4}, "one-shot HSE06 against r²SCAN+rVV10": {"on_each_member's_sign": {"agree": 3, "disagree": 0}, "on_each_pair's_order": {"agree": 3, "disagree": 0}, "mean_difference": -0.223, "mean_absolute_difference_as_percent_of_the_mean_size": 28.1, "mean_absolute_difference_in_changes_between_members_as_percent_of_their_mean_size": 10.1}}}, {"quantity": "the film's energy over the compound's usual crystal, against free HCl and H2O at 0 K, in meV per cation", "methods_and_checks": ["Single points, in VASP unless another code is named, on r²SCAN+rVV10 structures that the learned potential PET-MAD searched, at 0 K with static nuclei. One-shot HSE06 is HSE06's energy and levels on r²SCAN+rVV10's orbitals, without self-consistency. It hasn't been checked against measurements. A search with twice the effort, from another seed, found a lower form, by over 0.02 J/m², in 3 of 34 films with an ending or moved ions that keep their phase. The largest gain was 0.09 J/m², or 8% of their mean surface energy. The records give the forms so found, but a film with no such start may have missed as much."], "members": [{"member": "monoclinic (P2₁/c), (-111)", "r²SCAN+rVV10": 168.6, "r²SCAN": 132.3, "PBEsol": 118.6, "LDA": 140.9, "one-shot HSE06": 113.7}, {"member": "monoclinic (P2₁/c), (111)", "r²SCAN+rVV10": 324.6, "r²SCAN": 278.6, "PBEsol": 264.4, "LDA": 306.5, "one-shot HSE06": 257.3}, {"member": "polar orthorhombic (Pca2₁), (111)", "note": "A film that we count as having left this phase is 0.04 J/m² lower in r²SCAN+rVV10. Its faces have over 11 μC/cm² of uncancelled charge.", "r²SCAN+rVV10": 312.1, "r²SCAN": 281.8, "PBEsol": 270.3, "LDA": 294.3, "one-shot HSE06": 272.1}, {"member": "tetragonal (P4₂/nmc), (101)", "note": "The bare film that its change counts from is only metastable, 0.03 J/m² over one that has left the phase, in r²SCAN+rVV10.", "r²SCAN+rVV10": 291.6, "r²SCAN": 264.3, "PBEsol": 247.2, "LDA": 263.1, "one-shot HSE06": 253.5}], "agreement": {"margin": 3.0, "all methods": {"on_each_member's_sign": {"agree": 4, "disagree": 0}, "on_each_pair's_order": {"agree": 5, "disagree": 1}}, "r²SCAN against r²SCAN+rVV10": {"on_each_member's_sign": {"agree": 4, "disagree": 0}, "on_each_pair's_order": {"agree": 5, "disagree": 1}, "mean_difference": -35.0, "mean_absolute_difference_as_percent_of_the_mean_size": 12.8, "mean_absolute_difference_in_changes_between_members_as_percent_of_their_mean_size": 12.7}, "PBEsol against r²SCAN+rVV10": {"on_each_member's_sign": {"agree": 4, "disagree": 0}, "on_each_pair's_order": {"agree": 5, "disagree": 1}, "mean_difference": -49.1, "mean_absolute_difference_as_percent_of_the_mean_size": 17.9, "mean_absolute_difference_in_changes_between_members_as_percent_of_their_mean_size": 12.4}, "LDA against r²SCAN+rVV10": {"on_each_member's_sign": {"agree": 4, "disagree": 0}, "on_each_pair's_order": {"agree": 6, "disagree": 0}, "mean_difference": -23.0, "mean_absolute_difference_as_percent_of_the_mean_size": 8.4, "mean_absolute_difference_in_changes_between_members_as_percent_of_their_mean_size": 8.5}, "one-shot HSE06 against r²SCAN+rVV10": {"on_each_member's_sign": {"agree": 4, "disagree": 0}, "on_each_pair's_order": {"agree": 5, "disagree": 1}, "mean_difference": -50.1, "mean_absolute_difference_as_percent_of_the_mean_size": 18.3, "mean_absolute_difference_in_changes_between_members_as_percent_of_their_mean_size": 21.0}}}, {"quantity": "the film's gap, in eV", "methods_and_checks": ["Single points, in VASP unless another code is named, on r²SCAN+rVV10 structures that the learned potential PET-MAD searched, at 0 K with static nuclei. One-shot HSE06 is HSE06's energy and levels on r²SCAN+rVV10's orbitals, without self-consistency. The crystals' ionisation energies in HSE06, one-shot or self-consistent, against 9 from photoemission on oxides and GaN: 7% off on average (our mark is 10%), and 3 are too large in size; the changes between them are 71% off (mark 50%), and 24 of 27 go the right way. This missed our marks. A search with twice the effort, from another seed, found a lower form, by over 0.02 J/m², in 3 of 34 films with an ending or moved ions that keep their phase. The largest gain was 0.09 J/m², or 8% of their mean surface energy. The records give the forms so found, but a film with no such start may have missed as much. One-shot gaps are wider than self-consistent ones by 10% in TiO2, 32% in CeO2, and within 5% of them in our other compounds that had both."], "members": [{"member": "monoclinic (P2₁/c), (-111)", "r²SCAN+rVV10": 3.85, "one-shot HSE06": 4.99}, {"member": "monoclinic (P2₁/c), (111)", "r²SCAN+rVV10": 3.73, "one-shot HSE06": 4.86}, {"member": "polar orthorhombic (Pca2₁), (111)", "note": "A film that we count as having left this phase is 0.04 J/m² lower in r²SCAN+rVV10. Its faces have over 11 μC/cm² of uncancelled charge.", "r²SCAN+rVV10": 2.58, "one-shot HSE06": 3.73}, {"member": "tetragonal (P4₂/nmc), (101)", "note": "The bare film that its change counts from is only metastable, 0.03 J/m² over one that has left the phase, in r²SCAN+rVV10.", "r²SCAN+rVV10": 4.04, "one-shot HSE06": 5.23}], "agreement": {"margin": 0.05, "one-shot HSE06 against r²SCAN+rVV10": {"on_each_member's_sign": {"agree": 4, "disagree": 0}, "on_each_pair's_order": {"agree": 6, "disagree": 0}, "mean_difference": 1.15, "mean_absolute_difference_as_percent_of_the_mean_size": 32.5, "mean_absolute_difference_in_changes_between_members_as_percent_of_their_mean_size": 4.2}}}, {"quantity": "the crystal's ionisation energy through the film's faces, as their mean, in eV", "methods_and_checks": ["Single points, in VASP unless another code is named, on r²SCAN+rVV10 structures that the learned potential PET-MAD searched, at 0 K with static nuclei. One-shot HSE06 is HSE06's energy and levels on r²SCAN+rVV10's orbitals, without self-consistency. The crystals' ionisation energies in HSE06, one-shot or self-consistent, against 9 from photoemission on oxides and GaN: 7% off on average (our mark is 10%), and 3 are too large in size; the changes between them are 71% off (mark 50%), and 24 of 27 go the right way. This missed our marks. A search with twice the effort, from another seed, found a lower form, by over 0.02 J/m², in 3 of 34 films with an ending or moved ions that keep their phase. The largest gain was 0.09 J/m², or 8% of their mean surface energy. The records give the forms so found, but a film with no such start may have missed as much. One-shot gaps are wider than self-consistent ones by 10% in TiO2, 32% in CeO2, and within 5% of them in our other compounds that had both."], "members": [{"member": "monoclinic (P2₁/c), (-111)", "r²SCAN+rVV10": 8.05, "one-shot HSE06": 8.78}, {"member": "monoclinic (P2₁/c), (111)", "r²SCAN+rVV10": 8.32, "one-shot HSE06": 9.05}, {"member": "polar orthorhombic (Pca2₁), (111)", "note": "A film that we count as having left this phase is 0.04 J/m² lower in r²SCAN+rVV10. Its faces have over 11 μC/cm² of uncancelled charge."}, {"member": "tetragonal (P4₂/nmc), (101)", "note": "The bare film that its change counts from is only metastable, 0.03 J/m² over one that has left the phase, in r²SCAN+rVV10.", "r²SCAN+rVV10": 8.7, "one-shot HSE06": 9.4}], "agreement": {"margin": 0.05, "one-shot HSE06 against r²SCAN+rVV10": {"on_each_member's_sign": {"agree": 3, "disagree": 0}, "on_each_pair's_order": {"agree": 3, "disagree": 0}, "mean_difference": 0.72, "mean_absolute_difference_as_percent_of_the_mean_size": 8.6, "mean_absolute_difference_in_changes_between_members_as_percent_of_their_mean_size": 4.6}}}, {"quantity": "the energy of the change from the bare film, against free HCl and H2O at 0 K, in eV for each (O replaced by 2 Cl)", "methods_and_checks": ["Single points, in VASP unless another code is named, on r²SCAN+rVV10 structures that the learned potential PET-MAD searched, at 0 K with static nuclei. One-shot HSE06 is HSE06's energy and levels on r²SCAN+rVV10's orbitals, without self-consistency. It hasn't been checked against measurements. A search with twice the effort, from another seed, found a lower form, by over 0.02 J/m², in 3 of 34 films with an ending or moved ions that keep their phase. The largest gain was 0.09 J/m², or 8% of their mean surface energy. The records give the forms so found, but a film with no such start may have missed as much."], "members": [{"member": "monoclinic (P2₁/c), (-111)", "r²SCAN+rVV10": -2.235, "r²SCAN": -1.96, "PBEsol": -1.906, "LDA": -2.273, "one-shot HSE06": -1.833}, {"member": "monoclinic (P2₁/c), (111)", "r²SCAN+rVV10": -1.779, "r²SCAN": -1.527, "PBEsol": -1.451, "LDA": -1.761, "one-shot HSE06": -1.383}, {"member": "polar orthorhombic (Pca2₁), (111)", "note": "A film that we count as having left this phase is 0.04 J/m² lower in r²SCAN+rVV10. Its faces have over 11 μC/cm² of uncancelled charge.", "r²SCAN+rVV10": -1.975, "r²SCAN": -1.733, "PBEsol": -1.674, "LDA": -1.995, "one-shot HSE06": -1.61}, {"member": "tetragonal (P4₂/nmc), (101)", "note": "The bare film that its change counts from is only metastable, 0.03 J/m² over one that has left the phase, in r²SCAN+rVV10.", "r²SCAN+rVV10": -2.275, "r²SCAN": -2.089, "PBEsol": -2.019, "LDA": -2.279, "one-shot HSE06": -2.044}], "agreement": {"margin": 0.03, "all methods": {"on_each_member's_sign": {"agree": 4, "disagree": 0}, "on_each_pair's_order": {"agree": 5, "disagree": 0, "too_close_to_tell": 1}}, "r²SCAN against r²SCAN+rVV10": {"on_each_member's_sign": {"agree": 4, "disagree": 0}, "on_each_pair's_order": {"agree": 6, "disagree": 0}, "mean_difference": 0.239, "mean_absolute_difference_as_percent_of_the_mean_size": 11.6, "mean_absolute_difference_in_changes_between_members_as_percent_of_their_mean_size": 15.8}, "PBEsol against r²SCAN+rVV10": {"on_each_member's_sign": {"agree": 4, "disagree": 0}, "on_each_pair's_order": {"agree": 6, "disagree": 0}, "mean_difference": 0.303, "mean_absolute_difference_as_percent_of_the_mean_size": 14.7, "mean_absolute_difference_in_changes_between_members_as_percent_of_their_mean_size": 14.1}, "LDA against r²SCAN+rVV10": {"on_each_member's_sign": {"agree": 4, "disagree": 0}, "on_each_pair's_order": {"agree": 5, "disagree": 0, "too_close_to_tell": 1}, "mean_difference": -0.011, "mean_absolute_difference_as_percent_of_the_mean_size": 1.0, "mean_absolute_difference_in_changes_between_members_as_percent_of_their_mean_size": 10.5}, "one-shot HSE06 against r²SCAN+rVV10": {"on_each_member's_sign": {"agree": 4, "disagree": 0}, "on_each_pair's_order": {"agree": 6, "disagree": 0}, "mean_difference": 0.348, "mean_absolute_difference_as_percent_of_the_mean_size": 16.9, "mean_absolute_difference_in_changes_between_members_as_percent_of_their_mean_size": 31.1}}}, {"quantity": "the mean surface stress, in N/m", "methods_and_checks": ["Single points, in VASP unless another code is named, on r²SCAN+rVV10 structures that the learned potential PET-MAD searched, at 0 K with static nuclei. One-shot HSE06 is HSE06's energy and levels on r²SCAN+rVV10's orbitals, without self-consistency. It hasn't been checked against measurements. A search with twice the effort, from another seed, found a lower form, by over 0.02 J/m², in 3 of 34 films with an ending or moved ions that keep their phase. The largest gain was 0.09 J/m², or 8% of their mean surface energy. The records give the forms so found, but a film with no such start may have missed as much."], "members": [{"member": "monoclinic (P2₁/c), (-111)", "r²SCAN+rVV10": 1.23}, {"member": "monoclinic (P2₁/c), (111)", "r²SCAN+rVV10": 2.69}, {"member": "polar orthorhombic (Pca2₁), (111)", "note": "A film that we count as having left this phase is 0.04 J/m² lower in r²SCAN+rVV10. Its faces have over 11 μC/cm² of uncancelled charge."}, {"member": "tetragonal (P4₂/nmc), (101)", "note": "The bare film that its change counts from is only metastable, 0.03 J/m² over one that has left the phase, in r²SCAN+rVV10.", "r²SCAN+rVV10": 2.22}]}]}